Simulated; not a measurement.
{"formula": "Bi2Mo3O12", "space_group": "C2/c", "property": "electric field gradients and quadrupole couplings", "method": {"name": "r²SCAN", "program": "dft", "known_error": "In our tests on 74 crystals, 83 quadrupole couplings of various elements lay typically 10% from the measured ones, and within 25% four times in five, though small ones can be far off."}, "notes": ["The gradients are for atoms at rest. Vzz is the tensor's principal value of largest size. A coupling is the size of eQVzz/h, for the isotope's tabulated quadrupole moment Q (Stone, IAEA, INDC(NDS)-0833, 2021, and for Bi arXiv:2503.19488). A site's number counts its element's sites in the structure's order. The gradients are calculated with harder PAW data than usual, which can change the gradients at elements other than Bi by about a tenth.", "Spin–orbit coupling is left out, which can move the gradients at and beside Bi. In our tests it moved some heavy elements' by next to nothing, and Bi's in Bi₂Se₃ by over half.", "The remaining notes are on the crystal's structure and ground state.", "With spin–orbit coupling a gap in r²SCAN is usually too narrow, so it needn't be nearer the real one than the gap without."], "caution": "Some of these results are doubtful; see the notes after them.", "values": {"sites": {"Bi": {"Vzz_1e21_V_per_m2": 8.09, "asymmetry": 0.4, "Vzz_axis": "at 37° to its shortest bond (to O)", "isotope": "209Bi", "quadrupole_coupling_size_MHz": 82.5, "highest_NQR_line_MHz": 13.6}, "Mo1": {"Vzz_1e21_V_per_m2": -6.1, "asymmetry": 0.65, "isotope": "95Mo", "quadrupole_coupling_size_MHz": 3.25, "highest_NQR_line_MHz": 0.91}, "Mo2": {"Vzz_1e21_V_per_m2": 11.5, "asymmetry": 0.79, "isotope": "95Mo", "quadrupole_coupling_size_MHz": 6.1, "highest_NQR_line_MHz": 1.67}, "O1": {"Vzz_1e21_V_per_m2": 4.31, "asymmetry": 0.58, "isotope": "17O", "quadrupole_coupling_size_MHz": 2.67, "highest_NQR_line_MHz": 0.757}, "O2": {"Vzz_1e21_V_per_m2": 2.14, "asymmetry": 0.06, "isotope": "17O", "quadrupole_coupling_size_MHz": 1.32, "highest_NQR_line_MHz": 0.397}, "O3": {"Vzz_1e21_V_per_m2": -3.71, "asymmetry": 0.41, "isotope": "17O", "quadrupole_coupling_size_MHz": 2.3, "highest_NQR_line_MHz": 0.669}, "O4": {"Vzz_1e21_V_per_m2": -4.64, "asymmetry": 0.94, "isotope": "17O", "quadrupole_coupling_size_MHz": 2.87, "highest_NQR_line_MHz": 0.766}, "O5": {"Vzz_1e21_V_per_m2": 3.68, "asymmetry": 0.23, "isotope": "17O", "quadrupole_coupling_size_MHz": 2.27, "highest_NQR_line_MHz": 0.675}, "O6": {"Vzz_1e21_V_per_m2": -1.7, "asymmetry": 0.67, "isotope": "17O", "quadrupole_coupling_size_MHz": 1.05, "highest_NQR_line_MHz": 0.295}}}, "structure": {"cell": {"a": 7.685, "b": 11.733, "c": 11.493, "beta": 108.81}, "sites": [["Bi", "8f", 0.1665, 0.1153, 0.093], ["Mo", "4e", 0, 0.8757, 0.25], ["Mo", "8f", 0.1449, 0.393, 0.5524], ["O", "8f", 0.0579, 0.4614, 0.9211], ["O", "8f", 0.0573, 0.2902, 0.4428], ["O", "8f", 0.1166, 0.2038, 0.8848], ["O", "8f", 0.1375, 0.0455, 0.4619], ["O", "8f", 0.1709, 0.0386, 0.7218], ["O", "8f", 0.2305, 0.3208, 0.6929]], "relaxed_in": "r²SCAN", "starting_structure": "a guess, made by putting other elements into another crystal's structure, and relaxing or resizing it with learned potentials"}, "ground_state": {"method": "r²SCAN", "program": "dft", "energy_above_hull_meV_per_atom": 0, "magnetic_order": "none"}, "notes_on_the_results": {"notes": ["By Löwdin's projections, Bi's p orbital along the axis of Vzz holds 0.47 electrons, and the two across it 0.48 each on average. These counts move charge from anions to cations, so they compare only between sites with like neighbours, and to about 0.03 electron. In our tests an imbalance of under 0.2 electron followed the gradient poorly.", "Where the asymmetry is near 1, Vzz's sign and axis say little.", "The remaining notes are on the crystal's structure and ground state.", "The ground state's band edges weren't searched for again with spin–orbit coupling, so its gap with that may be too wide.", "Without spin–orbit coupling, a wide gap in r²SCAN of an oxide of Bi is typically within about 10% of the measured edge of absorption."]}, "run_times": {"this_property": ["r²SCAN single point with electric field gradients (34 atoms, 96 k-points, 800 eV cutoff): 49 s on 16 vCPUs (AMD EPYC).", "r²SCAN single point (34 atoms, 96 k-points): 30 s on 16 vCPUs (AMD EPYC).", "Together these used 21 vCPU-minutes."]}}